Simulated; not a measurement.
{"formula": "MgAlF5", "space_group": "C2/c", "property": "band gap under pressure", "method": {"name": "r²SCAN, from cells of slightly less and more volume with the shape and atoms relaxed, at 0 K", "program": "dft", "known_error": "In our tests of r²SCAN on nine mostly stiff crystals without moments, the gap's dE/d ln V was on average 1.0 eV from the measured one and its dE/dP 7 meV per GPa, though a soft crystal's error per GPa can be many times that."}, "notes": ["The remaining notes are on the crystal's structure and ground state.", "The gap of a halide in r²SCAN is typically 25 to 35% too narrow, by our tests."], "values": {"gap_slope_with_pressure_meV_per_GPa": 71.3, "gap_slope_with_log_volume_eV": -6.67, "least_direct_gap_slope_with_log_volume_eV": -6.67, "hydrostatic_bulk_modulus_GPa": 93.5}, "structure": {"cell": {"a": 8.145, "b": 5.945, "c": 7.04, "beta": 115.81}, "sites": [["Mg", "4e", 0, 0.4695, 0.25], ["Al", "4a", 0, 0, 0], ["F", "4e", 0, 0.0863, 0.25], ["F", "8f", 0.0193, 0.296, 0.9636], ["F", "8f", 0.2399, 0.0325, 0.6273]], "relaxed_in": "r²SCAN", "starting_structure": "a calculated one from the Open Quantum Materials Database"}, "ground_state": {"method": "r²SCAN", "program": "dft", "energy_above_hull_meV_per_atom": 38, "band_gap_eV": 8.09, "magnetic_order": "none"}, "notes_on_the_results": {"notes": ["With 2% less and more volume (steps of 0.02 in ln V), and the shape and atoms relaxed, the pressure changes by +1.99 and −1.75 GPa, which is a bulk modulus of 93.5 GPa. Each 1% of volume changes a by 0.25%, b by 0.45% and c by 0.30%, and the angles too.", "The r²SCAN gap changes by +136 meV when squeezed and by −131 meV when stretched, so dE/d ln V is −6.67 eV and dE/dP is 71.3 meV per GPa.", "The gap stays direct, so the least direct gap has nearly the same slope."]}, "run_times": {"this_property": ["r²SCAN relaxation in a fixed cell, 9 runs (14 atoms, 264 k-points): from 8 s (4 steps) to 16 s (3 steps) on 16 vCPUs (AMD EPYC), summing to 1.9 min.", "r²SCAN single point with band energies, 3 runs (14 atoms, 60 k-points): from 13 s to 14 s (both of those: bands at 42 k-points) on 4 vCPUs (AMD EPYC), summing to 41 s.", "Together these used 33 vCPU-minutes."]}}